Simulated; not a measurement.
{"formula": "Hf(AsO4)F", "space_group": "C2/m", "property": "refractive index and optical absorption", "method": {"name": "r²SCAN by independent particles, moved to HSE06's gap, without excitons, local fields, phonons or spin–orbit coupling", "program": "dft", "known_error": "In our tests on 54 crystals with direct gaps over 1.2 eV, it missed the refractive index measured below the gap by 3% on average, while Abbe numbers were about a quarter too high, and absorption near the edge was often only half the measured."}, "notes": ["The onsets share the error of HSE06's gap. In our tests on 19 crystals other than halides to which it gave over 6 eV, HSE06 missed the measured gap, mostly an edge of absorption, by 0.65 eV on average, and was usually too narrow.", "Coordinates of k are in the reciprocal axes of the conventional cell.", "The remaining notes are on the crystal's structure and ground state.", "The gap in r²SCAN is typically 20 to 30% too narrow, by our tests."], "values": {"refractive_index_at_long_wavelengths": 1.78, "electronic_permittivity": 3.17, "refractive_index_at_589_nm": 1.8, "refractive_index_at_589_nm_by_polarisation": {"along b": 1.77, "at 11° from a": 1.81, "at 28° from c": 1.83}, "birefringence_at_long_wavelengths": 0.06, "birefringence_at_589_nm": 0.063, "abbe_number": 55, "onset_of_direct_absorption_at_1_per_μm_eV": 6.98, "onset_above_band_gap_eV": 0.18, "onset_of_direct_absorption_at_10_per_μm_eV": 7.36, "direct_absorption_at_589_nm_per_μm": 0, "efficiency_of_an_ideal_solar_cell_0.5_μm_thick_by_direct_absorption_percent": 0.0}, "structure": {"cell": {"a": 8.796, "b": 6.658, "c": 6.416, "beta": 107.49}, "sites": [["Hf", "4i", 0.2153, 0, 0.1179], ["As", "4i", 0.3503, 0, 0.7064], ["O", "4i", 0.2308, 0, 0.4533], ["O", "4i", 0.4565, 0, 0.2644], ["O", "8j", 0.1962, 0.3142, 0.1401], ["F", "4i", 0.0239, 0, 0.8335]], "relaxed_in": "r²SCAN", "starting_structure": "a calculated one from the Alexandria database"}, "ground_state": {"method": "r²SCAN", "program": "dft", "energy_above_hull_meV_per_atom": 0, "magnetic_order": "none"}, "notes_on_the_results": {"notes": ["Every transition is moved up by 1.33 eV, which makes the least direct gap 6.85 eV, as in HSE06. The band gap in HSE06 is 6.80 eV, and without phonons nothing is absorbed between the two.", "The transition across r²SCAN's least direct gap, at the zone-boundary point k = (1, 0, 0), is weak: its Kane energy 2|p|²/m is 0.18 eV, as a mean over polarisations. The first transition at that point whose mean Kane energy is 1 eV or more lies 0.49 eV higher.", "Some polarisation reaches 1 per μm at 6.96 eV, and at 7.05 eV all of them do, a spread of 0.10 eV. The first polarisation lies at 9° from c and the last at 28° from a, 71° apart.", "Up to 14 eV, the mean ε₂, smoothed, has peaks of 4.6 at 8.2 eV, 3.5 at 10.8 eV and 3.4 at 12.8 eV."]}, "run_times": {"this_property": ["HSE06 single point with band energies (14 atoms, 30 k-points, bands at 6 k-points): 19 s on 16 vCPUs (AMD EPYC).", "r²SCAN single point with independent-particle optics, 2 runs (14 atoms, 100 k-points): 21 s (1 k-point for the optics, 39 empty bands) and 6.0 min (53 empty bands) on 4 vCPUs (AMD EPYC).", "Together these used 30 vCPU-minutes."]}}